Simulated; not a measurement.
{"formula": "SrMnO3", "space_group": "Pm-3m", "property": "band gap", "method": {"name": "HSE06, without phonons or spin–orbit coupling", "program": "dft", "known_error": "In our tests on 44 magnetic insulators of 3d metals, HSE06 missed the measured gap, mostly an edge of absorption, by 0.7 eV on average, and was usually too wide."}, "notes": ["Whether the gap is direct is judged in the zone of the magnetic cell, which is twice as large as the crystal's primitive cell and folds its bands.", "The remaining notes are on the crystal's structure and ground state.", "r²SCAN+U can choose the wrong magnetic order, or give one to a crystal that really has none."], "structure": {"cell": {"a": 3.798}, "sites": [["Sr", "1a", 0, 0, 0], ["Mn", "1b", 0.5, 0.5, 0.5], ["O", "3c", 0, 0.5, 0.5]], "relaxed_in": "r²SCAN+U (U = 1.7 eV on Mn)", "starting_structure": "a calculated one from the Open Quantum Materials Database"}, "values": {"band_gap_eV": 1.9, "gap_type": "direct", "least_direct_gap_eV": 1.9, "sizes_of_the_largest_moments_within_atomic_spheres_μB": {"Mn": 2.54}}, "measured": ["Measured on SrMnO3 (4H hexagonal perovskite, P63/mmc): band gap 2.5 eV (film, UV-Vis transmission).", "Measured: ordered moment 2.6 μB (for Mn, 77 K, neutron diffraction).", "Measured: ordered moment 2.6 μB (cubic perovskite, for Mn)."], "ground_state": {"method": "r²SCAN+U", "program": "dft", "energy_above_hull_meV_per_atom": 40, "band_gap_eV": 0.83, "magnetic_order": "antiferromagnetic"}, "notes_on_the_results": {"notes": ["The remaining notes are on the crystal's structure and ground state.", "The crystal's relaxation began in space group I4/mcm with 10 atoms in the primitive cell, and ended within 0.03 Å of the higher symmetry of space group Pm-3m.", "The crystal lies 40 meV per atom above another structure of this formula, one from the Materials Project in space group C222_1."]}, "run_times": {"this_property": ["HSE06 single point with band energies (10 atoms, 75 k-points, bands at 2 k-points, spin-polarised): 20 s on 16 vCPUs (Intel Xeon)."]}}